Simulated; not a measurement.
{"formula": "Mn3Pd5", "space_group": "Cmmm", "property": "vacancy", "of": {"defect": "Mn vacancy", "site": ["Mn", "2a", 0, 0, 0], "charge": 0}, "method": {"name": "r²SCAN supercell, relaxed in a fixed cell", "program": "dft", "known_error": "In 25 pure metals the vacancy's energy was 0.3 eV from the measured one on average and up to 1.1 eV off; no alloy or metallic compound was checked, and of magnetic compounds only two oxides, whose O vacancies were 0.3 and 0.9 eV too high."}, "notes": ["It is in a ferrimagnetic supercell of 64 atoms that repeats every 10.9 Å.", "In the compound the chemical potential of Mn is at most its element's, and wherever it is lower, the vacancy costs less by as much.", "An element's sites are numbered in the order in which the structure lists them.", "The remaining notes are on the crystal's structure and ground state.", "r²SCAN can give a metal moments that are too large, or that the real one lacks, and can choose the wrong order.", "r²SCAN's large moments on Mn made several metals' volumes over 5% too large in our tests."], "structure": {"cell": {"a": 7.447, "b": 7.966, "c": 4.001}, "sites": [["Mn", "2a", 0, 0, 0], ["Mn", "4j", 0, 0.2669, 0.5], ["Pd", "2b", 0.5, 0, 0], ["Pd", "4e", 0.25, 0.25, 0], ["Pd", "4h", 0.2323, 0, 0.5]], "relaxed_in": "r²SCAN", "starting_structure": "a calculated one from the Materials Project"}, "values": {"formation_energy_with_its_atom_put_in_its_element_eV": 2.4, "the_same_with_no_atom_moved_eV": 2.46, "element_as": "antiferromagnetic δ-Mn (space group Im-3m, lower in r²SCAN than its usual form)", "change_of_net_moment_muB": 5.1}, "ground_state": {"method": "r²SCAN", "program": "dft", "energy_above_hull_meV_per_atom": 2, "magnetic_order": "ferrimagnetic"}, "notes_on_the_results": {"notes": ["Of the sites that DFT relaxed, the cheapest is Mn1.", "Relaxing moves the nearest atoms: 8 Pd by 0.04 Å inwards on average; 4 Mn by 0.02 Å inwards on average.", "A learned potential (PET-OMat) gave DFT its first guesses, and found no other low minimum by pushing the atoms around this vacancy. Also relaxed: Mn2, 0.23 eV higher (its largest move is Mn's 0.06 Å). That comparison is only on the relaxation's coarser k-points."]}, "run_times": {"this_property": ["The learned potential PET-OMat, relaxations of a supercell with a vacancy (63 atoms, 2 defect positions): 41 s on 16 vCPUs (AMD EPYC).", "r²SCAN relaxation in a fixed cell, 3 runs (16 k-points, spin-polarised, 4 steps): from 76 s (64 atoms) to 1.9 min (63 atoms) on 16 vCPUs (AMD EPYC), summing to 4.7 min.", "r²SCAN single point, 4 runs (spin-polarised): from 25 s (8 atoms, 1,152 k-points) to 3.1 min (63 atoms, 16 k-points) on 16 vCPUs, summing to 7.3 min.", "r²SCAN single point (8 atoms, 128 k-points, spin-polarised): 12 s on 4 vCPUs (AMD EPYC).", "Together these used 3.4 vCPU-hours.", "Its runs, timed or not, include those on the perfect crystal, but not any shared ones behind its element's energy."]}}